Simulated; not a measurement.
{"formula": "CaAg2F8", "space_group": "I422", "property": "Seebeck coefficient against doping and temperature", "of": {"carriers": "holes"}, "method": {"name": "Boltzmann equation at a constant relaxation time, on HSE06's bands with spin–orbit coupling, as our own script fitted them to its levels and r²SCAN's", "program": "The DFT code and BoltzTraP2 26.3.1", "known_error": "In our only tests with gaps over 1 eV in r²SCAN, on three oxides and TiCoSb, whose gaps reach 2.2 eV, it fell short of all 14 measured coefficients, typically by a third."}, "notes": ["BoltzTraP2 interpolated the bands from 95 k-points that symmetry leaves distinct, and misses further points near the edges by about 1 meV.", "Each mass is that of one parabolic band with as many holes and the same conductivity or Seebeck coefficient.", "The values without an axis are for grains of all orientations side by side.", "While one sign of carrier conducts, the coefficient depends on how the relaxation time changes with energy, and not on its length. The second set of values has scattering in proportion to the density of states, which in doped crystals missed measurements by more, nearly always falling short, and sometimes had the wrong sign.", "Doping only moves the Fermi level in the static crystal's bands, which is crude at 10²¹ per cm³. Phonon drag and polarons are left out, and whether the crystal can be so doped or so heated isn't calculated.", "The remaining notes are on the crystal's structure and ground state.", "In our tests on oxides and fluorides of Cu or Ag that is beyond divalent, the gap in r²SCAN was typically 45 to 65% narrower than HSE06's, which may itself be too wide."], "caution": "Some of these results are doubtful; see the notes after them.", "structure": {"cell": {"a": 5.5, "c": 10.569}, "sites": [["Ag", "4d", 0, 0.5, 0.25], ["Ca", "2a", 0, 0, 0], ["F", "16k", 0.1873, 0.3293, 0.6243]], "relaxed_in": "r²SCAN", "starting_structure": "a calculated one from the Open Quantum Materials Database"}, "values": {"net_doping_per_cm3": [1e+18, 1e+19, 1e+20, 1e+21], "seebeck_coefficient_microvolt_per_K": {"300 K": [659, 461, 269, 120], "600 K": [776, 578, 381, 198], "900 K": [829, 630, 433, 240]}, "seebeck_coefficient_with_scattering_by_density_of_states_microvolt_per_K": {"300 K": [582, 385, 194, 38], "600 K": [689, 491, 294, 116], "900 K": [757, 558, 361, 174]}, "seebeck_coefficient_by_axis_microvolt_per_K": {"a": {"300 K": [661, 463, 271, 119], "600 K": [776, 578, 381, 198], "900 K": [828, 630, 432, 239]}, "c": {"300 K": [643, 445, 254, 128], "600 K": [775, 577, 381, 202], "900 K": [832, 634, 436, 244]}}, "conductivity_over_relaxation_time_1e18_per_ohm_m_s": {"300 K": [0.0084, 0.084, 0.82, 6.8], "600 K": [0.006, 0.06, 0.59, 5.3], "900 K": [0.0046, 0.045, 0.45, 4.2]}, "conductivity_over_relaxation_time_by_axis_1e18_per_ohm_m_s": {"a": {"300 K": [0.011, 0.11, 1.1, 9.2], "600 K": [0.008, 0.08, 0.79, 7.1], "900 K": [0.0061, 0.061, 0.6, 5.6]}, "c": {"300 K": [0.0029, 0.029, 0.28, 2.0], "600 K": [0.002, 0.019, 0.19, 1.7], "900 K": [0.0015, 0.015, 0.15, 1.4]}}, "fermi_level_below_the_valence_band_top_eV": {"300 K": [-0.13, -0.07, -0.01, 0.08], "600 K": [-0.34, -0.22, -0.1, 0.04], "900 K": [-0.57, -0.39, -0.21, -0.02]}, "conductivity_mass_in_electron_masses": {"300 K": [3.3, 3.4, 3.4, 4.1], "600 K": [4.7, 4.7, 4.8, 5.3], "900 K": [6.2, 6.2, 6.2, 6.7]}, "seebeck_mass_in_electron_masses": {"300 K": [3.6, 3.6, 3.7, 4.5], "600 K": [4.5, 4.5, 4.5, 4.7], "900 K": [4.5, 4.5, 4.5, 4.5]}, "highest_power_factor_over_relaxation_time_1e10_W_per_m_K2_s": {"300 K": 9.8, "600 K": 21, "900 K": 24}, "doping_at_that_power_factor_per_cm3": {"300 K": 1e+21, "600 K": 1e+21, "900 K": 1e+21}, "seebeck_coefficient_at_that_power_factor_microvolt_per_K": {"300 K": 120, "600 K": 198, "900 K": 240}, "gap_of_these_bands_eV": 3.41}, "ground_state": {"method": "r²SCAN", "program": "dft", "energy_above_hull_meV_per_atom": 6, "magnetic_order": "none"}, "notes_on_the_results": {"notes": ["The bands are r²SCAN's, corrected by a fit to HSE06's own levels at 38 k-points. Near the edges the fit misses a point that is left out of it by about 7 meV, on average.", "The bands have a gap of 3.41 eV, against a gap of 1.79 eV in r²SCAN with spin–orbit coupling.", "Within 0.3 eV of their top, the valence bands have maxima at the zone-boundary point k = (0, 0, 1) (one valley), at the zone-boundary point k = (0.5, 0.5, 0) (2 valleys, 0.12 eV lower), at Γ (one valley, 0.21 eV lower) and at the zone-boundary point k = (0.5, 0.5, 0.5) (2 valleys, 0.26 eV lower). Here k is in the reciprocal axes of the conventional cell. Valleys with a barrier of under 15 meV between them count as one.", "The highest power factor is sought among the dopings of 10¹⁷ to 10²¹ per cm³ that give the coefficient the carriers' own sign, and leave the Fermi level within 0.5 eV of the gap. At 300, 600 and 900 K it is still rising at one of those limits.", "The remaining notes are on the crystal's structure and ground state.", "The crystal lies 6 meV per atom above another structure of this formula, one built by analogy with a form of HgAu₂F₈, in space group P4/mcc."]}, "run_times": {"this_property": ["r²SCAN+SOC single point with band energies, 2 runs (11 atoms, 75 k-points): 15 s (bands at 30 k-points) and 47 s (bands at 105 k-points) on 16 vCPUs (Intel Xeon).", "r²SCAN+SOC single point with band energies, 2 runs (11 atoms, 75 k-points, bands at 6 k-points): 19 to 24 s each on 4 vCPUs (Intel Xeon).", "Gaussian-process model of a hybrid's correction to the bands, 3 runs: 1 to 2 s each on 4 vCPUs (Intel Xeon), summing to 4 s.", "HSE06+SOC single point with band energies, 2 runs (11 atoms, 3×3×3 k-mesh, light settings): 48 s (bands at 14 k-points) and 2.1 min (bands at 18 k-points) on 16 vCPUs.", "BoltzTraP2, band interpolation and Boltzmann transport (11 atoms, 22 bands, 95 irreducible k-points): 8 s on 4 vCPUs (Intel Xeon).", "BoltzTraP2, band interpolation and search for valleys (11 atoms, 22 bands, 95 irreducible k-points): 2 s on 4 vCPUs (Intel Xeon).", "Together these used 66 vCPU-minutes."]}}